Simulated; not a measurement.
{"fragment": "CH3CH(CH3)NCHCH", "formula": "C5H9N", "face": "NiSi(111)", "about": "Part of a network of reactions for the thermal atomic layer deposition of NiSi on itself. The slab was cut from the crystal at rev-vdW-DF2's lattice (a = 5.156, b = 3.364, c = 5.600 Å), and is 8.2 Å thick, with its lowest 57% of atoms held and Ni and Si outermost. In rev-vdW-DF2 it had the lowest surface energy, by only 1 to 3%, of 39 endings of 9 low-index faces that aren't polar, each in its smallest cell, at chemical potentials midway between those of the film's equilibria with its two neighbouring solids. In rev-vdW-DF2's tests of this slab with Cl, CO and an adatom, a finer k-mesh than the energies' moved an energy of adsorption by up to 0.01 eV (0.8%), a wider cell (where the site was the same) by 0.009 eV (0.7%), and more held layers by 0.03 eV (2.3%), where the percentages are of those energies' mean size.", "method": "Plane-wave PAW DFT. rev-vdW-DF2 made the structures and vibrations, from starts that learned potentials proposed, and r²SCAN+rVV10, optB88-vdW and RPBE are single points on those structures. optB88-vdW is close kin to rev-vdW-DF2, so their agreement shows little, and RPBE has no dispersion, so it binds large fragments too weakly. A star marks what is adsorbed. Each fragment is alone in its cell on a clean face, where a film that grows is crowded and rough. Energies are electronic, with no zero-point energy unless they say so. The slab is Ni42Si48, with its lowest 51 atoms held, in a cell of 1.16 nm² by 25 Å, with a dipole correction. Its k-mesh is 2×2 shifted for structures and 3×3 shifted for energies, which are extrapolated from a Gaussian smearing of 0.2 eV. Each energy had a search for lower electronic states. rev-vdW-DF2's also tested for a magnet, and the other methods have spin only where it found one. Free molecules and solids were relaxed in rev-vdW-DF2 too, in cells and meshes of their own, and each method has one cutoff for them and the slab. Atoms count as bonded within 1.22 times the sum of their covalent radii plus 0.1 Å, and hollows of different stacking aren't told apart. Wavenumbers are with the slab held still, so by the reduced mass the stretch of a bond to one of its atoms is too low, by up to about half where that atom is much the lighter.", "search": "The learned potential PET-MAD relaxed 112 starts, which were made by docking it at random sites. It then tried 96 changes to the lowest. Another learned potential relaxed 144 more starts. DFT relaxed 5 of the proposed structures.", "known_errors": ["Against 9 binding energies of H, O and small molecules on Ru, Rh and Ir, derived from measurements, the mean absolute error was 0.33 eV (29% of the mean size) in rev-vdW-DF2, 0.49 (43%) in r²SCAN+rVV10, 0.33 (29%) in optB88-vdW and 0.29 (25%) in RPBE. In rev-vdW-DF2, all of them were too strong. RPBE's error is mostly that of NH₃ and two alkanes, which it binds too weakly or not at all. In rev-vdW-DF2, 7 differences between them of over 0.2 eV (0.61 on average) were 25% off, and 100% had the right sign. So rev-vdW-DF2 missed our pass mark (0.2 eV and 25%, with differences under 50% off and 85% right in sign). Trends between faces are barely tested. No measured case had a halogen, a precursor or a large ligand, or was on Mo or a compound.", "A random 75 early fragments were searched again, about three times as hard and from another seed. In rev-vdW-DF2 that found a state over 0.1 eV lower (3% of a mean formation energy) in 6 of them, by at most 0.8 eV. The larger ones among them had had about 50 to 65 starts on PET-MAD, where later ones have 112."], "first_starts_that_became_something_else_on_PET-MAD": {"cyclo[CHCHN(CH(CH3)2)]*": 1}, "formation_energy_eV": {"reaction": "5 CH4(g) + NH3(g) → CH3CH(CH3)NCHCH* + 7 H2(g)", "rev-vdW-DF2": 2.86, "r²SCAN+rVV10": 3.2, "optB88-vdW": 2.77, "RPBE": 4.75, "range": "1.98 eV, 58% of their mean size (0.43 eV without RPBE)", "signs": "agree"}, "in_rev-vdW-DF2": {"bonded": "C to 2 Si; N to 1 Si", "bonds_to_the_slab_Å": {"C1–Si(s)": [1.96, 2.02], "N5–Si(s)": [1.83]}, "own_bonds_Å": {"C1–C3": 1.43, "C3–N5": 1.32, "N5–C6": 1.5, "C6–C8": 1.53, "C6–C12": 1.53}, "bader_charge_e": -1.44, "bader_charges_e": {"C1": -1.06, "C3": 0.54, "N5": -1.42, "C6": 0.31, "C8": 0.03, "C12": 0.02}, "work_function_eV": {"clean": 4.92, "with_it": 3.89}, "largest_move_of_a_slab_atom_Å": 0.17, "poses_and_their_eV_above_it_on_the_structures_mesh": [["C to 2 Si; N to 1 Si", 0.0], ["C to 2 Si; N to 1 Si", 0.12], ["C to 1 Ni and 1 Si; N to 1 Si", 0.24], ["C to 1 Ni and 1 Si; N to 1 Si", 0.48]], "structure_Å": "C1 0.00 0.00 1.20; H2 -0.77 -0.52 1.78; C3 0.74 0.91 2.02; H4 0.43 1.00 3.07; N5 1.74 1.69 1.65; C6 2.35 2.62 2.65; H7 3.09 3.20 2.07; C8 3.09 1.84 3.73; H9 3.83 1.16 3.27; H10 3.62 2.53 4.40; H11 2.40 1.24 4.34; C12 1.32 3.60 3.20; H13 0.80 4.13 2.38; H14 1.82 4.36 3.82; H15 0.56 3.10 3.82; Si(s) -0.86 1.06 -0.29; Si(s) 0.92 -1.07 -0.17; Si(s) 2.39 1.74 -0.06"}, "run_times": ["a search for a fragment's poses with the learned potential PET-MAD (105 atoms): 851 s on 16 vCPUs (AMD EPYC).", "relaxations with a learned potential, and not DFT (105 atoms): 15 s on one shared H100.", "rev-vdW-DF2 relaxation of a slab, 6 runs (90 to 105 atoms): 40 to 246 s each on 16 vCPUs (AMD EPYC).", "rev-vdW-DF2 single point on a slab, with a search for lower electronic states, 3 runs (90 to 105 atoms): 27 to 255 s each on 16 vCPUs (AMD EPYC).", "r²SCAN+rVV10 single point on a slab, with a search for lower electronic states, 2 runs (90 to 105 atoms): 126 to 264 s each on 16 vCPUs (AMD EPYC, Intel Xeon).", "optB88-vdW single point on a slab, with a search for lower electronic states, 2 runs (90 to 105 atoms): 44 to 58 s each on 16 vCPUs (AMD EPYC).", "RPBE single point on a slab, with a search for lower electronic states, 2 runs (90 to 105 atoms): 29 to 53 s each on 16 vCPUs (AMD EPYC).", "rev-vdW-DF2 force constants of an adsorbate by finite differences in the DFT code, 3 runs (105 atoms): 490 to 1,305 s each on 16 vCPUs (AMD EPYC, Intel Xeon)."]}